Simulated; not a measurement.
{"formula": "Nd2Mn3Sb4S12", "space_group": "P-1", "property": "phonon spectrum", "method": {"name": "harmonic phonons by finite displacements in r²SCAN", "program": "Our DFT code for the forces and phonopy 4.13 for the interpolation, with our own scripts for the force constants and sums", "known_error": "In our tests of r²SCAN, 11 of 136 crystals with a measured structure had an imaginary mode, and in 7 crystals whose lowest mode was at 20i to 73i cm⁻¹, VASP's lay within 9 cm⁻¹ of it."}, "notes": ["The force constants are from frozen waves at 8 distinct wavevectors, on a superlattice that is at least 7 Å across.", "The LO–TO splitting is from Born charges and ε∞ found by perturbation theory in our DFT code with PBEsol+U, on the crystal as relaxed in PBEsol+U, with a U of 3.9 eV on Mn, so the longitudinal modes and the highest frequency are less sure than the rest.", "The optical frequencies at Γ are without the shift of the longitudinal modes.", "The zone's boundary is listed only where a wave doubles the cell.", "The dispersion's lines are in the reciprocal axes of the conventional cell, and run from Γ up to the wave that doubles the primitive cell. A point with * is interpolated, which is least sure for the lowest branches, and can make a real mode imaginary. At ζ = 0 the longitudinal modes have their shift for that direction. On a superlattice under 10 Å across, a low mode with * can be off by half or more, as one was in our test of HfVGe. A mode with * that lies below the lowest calculated one may be the interpolation's own error.", "A negative frequency is an imaginary one.", "Wavevectors q are in the reciprocal axes of the conventional cell.", "Our tests of these vibrations against measurement had no crystal with a partly filled 4f shell in the core.", "The values leave out spin–orbit coupling.", "The remaining notes are on the crystal's structure and ground state.", "Nd is calculated as trivalent, with its 4f electrons held in the core, so their moment and levels are left out. Its PAW file is pslibrary's, regenerated with an added f projector that was set by agreement with VASP.", "The ground state's values with spin–orbit coupling are our DFT code's without it, plus the changes that VASP finds in r²SCAN, since our DFT code can't add it with our PAW files that hold 4f electrons in the core.", "r²SCAN can choose the wrong magnetic order, or give one to a crystal that really has none."], "caution": "Some of these results are doubtful; see the notes after them.", "structure": {"cell": {"a": 3.906, "b": 10.227, "c": 12.167, "alpha": 93.58, "beta": 98.3, "gamma": 100.84}, "sites": [["Nd", "2i", 0.1168, 0.3446, 0.8614], ["Mn", "1a", 0, 0, 0], ["Mn", "2i", 0.2267, 0.9947, 0.3827], ["Sb", "2i", 0.273, 0.7365, 0.82], ["Sb", "2i", 0.4855, 0.6652, 0.4488], ["S", "2i", 0.0912, 0.4717, 0.6505], ["S", "2i", 0.1369, 0.0849, 0.1966], ["S", "2i", 0.1856, 0.8626, 0.5441], ["S", "2i", 0.265, 0.4405, 0.103], ["S", "2i", 0.4148, 0.821, 0.0231], ["S", "2i", 0.4834, 0.1956, 0.7101]], "relaxed_in": "r²SCAN", "starting_structure": "a measured one from the Crystallography Open Database"}, "values": {"has_imaginary_modes": true, "most_imaginary_frequency_cm-1": -26, "most_imaginary_at": "q = (1/2, 1/2, 0)", "highest_frequency_cm-1": 340, "optical_frequencies_at_gamma_cm-1": [25, 28, 33, 51, 52, 56, 64, 67, 68, 74, 78, 79, 82, 86, 96, 97, 112, 112, 118, 123, 134, 138, 138, 147, 153, 156, 158, 169, 174, 180, 180, 185, 190, 198, 199, 201, 203, 204, 211, 215, 218, 226, 229, 234, 237, 241, 250, 252, 259, 260, 272, 277, 288, 293, 304, 304, 315, 319, 337, 338], "highest_longitudinal_frequency_at_gamma_cm-1": 339, "frequencies_at_zone_boundary_cm-1": {"q = (1/2, 1/2, 0)": [-26, -23, 48, 50, 67, 72, 77, 78, 82, 82, 86, 87, 88, 93, 96, 98, 103, 107, 113, 116, 119, 127, 135, 137, 142, 148, 154, 154, 158, 165, 171, 174, 179, 186, 192, 193, 194, 201, 202, 205, 214, 219, 221, 229, 235, 236, 238, 241, 244, 248, 252, 255, 256, 261, 263, 275, 279, 300, 302, 306, 316, 326, 331], "q = (1/2, 1/2, 1/2)": [-26, -22, 49, 50, 66, 75, 75, 79, 79, 83, 87, 87, 89, 90, 95, 100, 100, 103, 115, 116, 125, 132, 132, 134, 144, 145, 148, 154, 161, 166, 174, 175, 178, 187, 190, 192, 195, 197, 203, 207, 215, 216, 219, 231, 232, 238, 238, 242, 244, 246, 250, 256, 258, 262, 264, 272, 280, 300, 303, 307, 316, 327, 329], "q = (1/2, 0, 1/2)": [-23, -18, 49, 52, 68, 72, 73, 79, 82, 83, 84, 87, 90, 92, 95, 102, 103, 104, 111, 113, 121, 126, 136, 138, 144, 149, 150, 153, 160, 162, 170, 178, 183, 185, 188, 193, 195, 198, 202, 210, 214, 216, 222, 229, 230, 238, 238, 242, 247, 249, 250, 254, 255, 262, 262, 274, 280, 300, 301, 310, 316, 327, 328], "q = (1/2, 0, 0)": [-22, -21, 51, 52, 68, 70, 76, 79, 81, 83, 85, 87, 89, 95, 95, 95, 104, 106, 107, 118, 118, 131, 133, 140, 143, 146, 151, 154, 162, 162, 167, 179, 182, 182, 190, 192, 198, 199, 203, 207, 212, 222, 222, 227, 232, 234, 238, 244, 246, 247, 250, 256, 258, 259, 264, 275, 280, 300, 301, 308, 316, 328, 330], "q = (0, 0, 1/2)": [21, 24, 29, 31, 32, 35, 40, 55, 58, 63, 67, 72, 73, 78, 82, 86, 86, 91, 96, 97, 116, 120, 124, 134, 135, 138, 145, 149, 154, 165, 166, 175, 180, 190, 192, 195, 199, 199, 199, 205, 212, 217, 219, 223, 226, 228, 232, 237, 239, 250, 251, 263, 268, 272, 279, 283, 291, 301, 319, 320, 332, 335, 340], "q = (0, 1/2, 0)": [24, 27, 29, 32, 37, 38, 50, 55, 56, 59, 61, 64, 72, 73, 80, 82, 87, 88, 98, 106, 124, 125, 130, 136, 137, 142, 144, 153, 156, 164, 166, 173, 176, 185, 193, 196, 197, 200, 201, 205, 211, 216, 216, 220, 228, 232, 233, 238, 243, 254, 256, 261, 269, 277, 288, 290, 299, 305, 308, 310, 320, 338, 339], "q = (0, 1/2, 1/2)": [25, 27, 30, 34, 34, 49, 52, 55, 57, 60, 62, 64, 66, 72, 80, 87, 97, 100, 103, 104, 110, 114, 119, 131, 133, 141, 145, 153, 157, 164, 176, 179, 182, 185, 192, 192, 196, 199, 201, 207, 215, 216, 218, 219, 222, 226, 230, 240, 243, 250, 254, 268, 270, 277, 278, 282, 291, 301, 318, 318, 326, 336, 338]}, "dispersion_cm-1": {"(ζ, 0, 0)": {"ζ = 0": [0, 0, 0, 28, 29, 33, 51, 56, 62, 64, 67, 74, 78, 79, 79, 82, 86, 96, 97, 112, 112, 118, 124, 135, 138, 147, 149, 153, 158, 169, 174, 177, 180, 185, 190, 195, 198, 199, 203, 204, 211, 215, 218, 226, 226, 233, 234, 241, 250, 251, 259, 260, 273, 274, 277, 288, 300, 304, 304, 315, 320, 337, 338], "ζ = 1/6*": [-31, 11, 37, 43, 48, 54, 57, 61, 68, 75, 77, 81, 82, 86, 89, 94, 97, 99, 101, 113, 118, 121, 124, 131, 134, 143, 155, 157, 163, 166, 170, 174, 183, 186, 189, 191, 195, 202, 206, 208, 214, 217, 221, 223, 226, 234, 240, 243, 244, 256, 258, 261, 265, 267, 275, 284, 292, 302, 304, 309, 319, 334, 335], "ζ = 1/4*": [-23, 19, 37, 50, 56, 59, 62, 69, 74, 80, 81, 84, 87, 90, 97, 100, 102, 105, 109, 114, 118, 125, 128, 132, 135, 139, 152, 158, 164, 165, 168, 175, 179, 181, 187, 192, 197, 203, 210, 211, 213, 218, 222, 225, 227, 232, 239, 244, 246, 253, 255, 259, 263, 265, 272, 278, 287, 301, 304, 306, 318, 331, 333], "ζ = 1/2": [-22, -21, 51, 52, 68, 70, 76, 79, 81, 83, 85, 87, 89, 95, 95, 95, 104, 106, 107, 118, 118, 131, 133, 140, 143, 146, 151, 154, 162, 162, 167, 179, 182, 182, 190, 192, 198, 199, 203, 207, 212, 222, 222, 227, 232, 234, 238, 244, 246, 247, 250, 256, 258, 259, 264, 275, 280, 300, 301, 308, 316, 328, 330]}, "(0, ζ, 0)": {"ζ = 0": [0, 0, 0, 25, 28, 33, 51, 53, 56, 64, 67, 69, 74, 78, 79, 83, 86, 96, 97, 112, 112, 118, 124, 137, 138, 141, 147, 156, 158, 162, 169, 176, 180, 182, 190, 193, 198, 200, 203, 204, 211, 215, 218, 223, 226, 231, 234, 241, 247, 250, 259, 260, 271, 273, 288, 288, 296, 304, 304, 315, 319, 338, 338], "ζ = 1/4*": [17, 20, 26, 28, 32, 34, 49, 53, 54, 60, 66, 66, 73, 79, 80, 83, 88, 88, 99, 108, 116, 122, 128, 135, 140, 141, 145, 154, 157, 164, 167, 174, 177, 185, 191, 195, 197, 199, 201, 205, 212, 215, 219, 221, 226, 232, 234, 239, 244, 254, 257, 260, 270, 275, 288, 290, 298, 304, 305, 313, 320, 338, 339], "ζ = 1/2": [24, 27, 29, 32, 37, 38, 50, 55, 56, 59, 61, 64, 72, 73, 80, 82, 87, 88, 98, 106, 124, 125, 130, 136, 137, 142, 144, 153, 156, 164, 166, 173, 176, 185, 193, 196, 197, 200, 201, 205, 211, 216, 216, 220, 228, 232, 233, 238, 243, 254, 256, 261, 269, 277, 288, 290, 299, 305, 308, 310, 320, 338, 339]}, "(0, 0, ζ)": {"ζ = 0": [0, 0, 0, 25, 28, 33, 51, 53, 56, 64, 67, 68, 74, 78, 79, 82, 86, 96, 97, 112, 113, 118, 123, 138, 138, 139, 147, 154, 157, 158, 169, 174, 180, 185, 188, 190, 198, 199, 203, 204, 211, 215, 218, 221, 226, 229, 234, 237, 241, 250, 254, 260, 263, 273, 278, 288, 297, 304, 315, 318, 326, 338, 338], "ζ = 1/4*": [14, 17, 25, 28, 29, 33, 45, 53, 58, 62, 68, 70, 74, 77, 81, 85, 85, 96, 96, 101, 115, 122, 127, 131, 137, 141, 145, 150, 154, 162, 169, 175, 179, 187, 190, 193, 198, 199, 202, 204, 212, 215, 219, 222, 226, 228, 233, 237, 240, 250, 252, 261, 266, 272, 278, 286, 293, 303, 316, 320, 329, 336, 340], "ζ = 1/2": [21, 24, 29, 31, 32, 35, 40, 55, 58, 63, 67, 72, 73, 78, 82, 86, 86, 91, 96, 97, 116, 120, 124, 134, 135, 138, 145, 149, 154, 165, 166, 175, 180, 190, 192, 195, 199, 199, 199, 205, 212, 217, 219, 223, 226, 228, 232, 237, 239, 250, 251, 263, 268, 272, 279, 283, 291, 301, 319, 320, 332, 335, 340]}}, "density_of_states": {"bin_width_cm-1": 20, "percent_of_modes": [1, 3, 5, 8, 9, 7, 6, 6, 6, 8, 8, 8, 8, 6, 3, 5, 4, 0], "percent_imaginary": 1.5}, "mean_frequency_cm-1": null, "zero_point_energy_meV_per_atom": null, "vibrational_entropy_J_per_K_mol_atoms": null, "isochoric_heat_capacity_J_per_K_mol_atoms": null}, "ground_state": {"method": "r²SCAN", "program": "our DFT code", "energy_above_hull_meV_per_atom": 10, "magnetic_order_without_4f_moments": "antiferromagnetic"}, "notes_on_the_results": {"notes": ["There are imaginary modes at 4 of the 8 wavevectors that were calculated. The lowest calculated mode is 26i cm⁻¹ at q = (1/2, 1/2, 0). It has 88% of its kinetic energy on Sb, and moves the atoms mostly along b. Sb moves furthest. So the crystal would distort at 0 K, unless zero-point motion prevents it. Heat can make such a structure stable, which harmonic phonons can't show.", "The sums over the modes don't count as values, since they need every mode to be real. With every imaginary mode, which is 1.5% of all, taken as a real one of the same size, the sums over the zone give a mean frequency of 172 cm⁻¹, a zero-point energy of 32.1 meV per atom, and at 298 K an entropy of 34.8 and a heat capacity of 23.3 J/(K·mol of atoms).", "The forces are those of its calculated antiferromagnetic order at 0 K.", "The remaining notes are on the crystal's structure and ground state.", "The crystal's relaxation began in space group C2/m with 21 atoms in the primitive cell, and didn't keep that symmetry.", "Without a U, the gap in r²SCAN of a compound with moments on an open d shell can be several times too narrow."]}, "run_times": {"this_property": ["Our DFT code, r²SCAN single point, 308 runs (spin-polarised): from 31 s (42 atoms, 32 k-points) to 7.7 min (84 atoms, 16 k-points) on 16 vCPUs, summing to 12 h.", "Our DFT code, PBEsol+U single point, 2 runs (42 atoms, spin-polarised): 53 s (12 k-points) and 1.9 min (48 k-points) on 16 vCPUs (Intel Xeon).", "Our DFT code, PBEsol+U relaxation (42 atoms, 12 k-points, spin-polarised, 12 steps): 6.1 min on 16 vCPUs (Intel Xeon).", "Our DFT code, PBEsol+U single point with band energies, 3 runs (42 atoms, 48 k-points, spin-polarised): from 58 s (bands at 15 k-points) to 2.7 min (bands at 83 k-points) on 16 vCPUs (AMD EPYC), summing to 5.5 min.", "Our DFT code, PBEsol+U DFPT permittivity and Born charges with their ground state (42 atoms, 30 k-points, spin-polarised): 85 min on 32 vCPUs (Intel Xeon).", "phonopy, phonon spectrum and thermal properties from given force constants (21 atoms): 20 s on 4 vCPUs (Intel Xeon).", "phonopy, phonon density of states from given force constants (21 atoms): 5 s on 4 vCPUs (Intel Xeon).", "phonopy, phonon dispersion from given force constants (21 atoms): 2 s on 4 vCPUs (Intel Xeon).", "Together these used 243 vCPU-hours."]}}